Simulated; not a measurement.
{"formula": "MgVRu2", "space_group": "P4/mmm", "property": "Mössbauer parameters", "of": {"nucleus": "99Ru"}, "method": {"name": "r²SCAN", "program": "dft", "known_error": "In our tests its isomer shifts missed 11 measured ones by 0.06 mm/s on average, of a range of 1.9."}, "notes": ["The parameters are for atoms at rest. Velocities are for the γ ray of 89.4 keV. The coupling is eQVzz, for the excited level's tabulated quadrupole moment Q of +231 mb (Stone, IAEA, INDC(NDS)-0833, 2021).", "The isomer shift is against Ru metal, from the density at the nucleus by a straight line that is fitted to the measured shifts of 11 sites. Four of those are complex ions, which we calculated in salts of our own choice. We haven't compared this nucleus's calculated couplings with measured ones."], "values": {"sites": {"Ru": {"isomer_shift_mm_per_s": -0.11, "quadrupole_coupling_mm_per_s": -0.14, "Vzz_1e21_V_per_m2": -1.8, "asymmetry": 0, "Vzz_axis": "along c (towards a neighbouring Ru)"}}}, "structure": {"cell": {"a": 2.998, "c": 6.261}, "sites": [["Mg", "1a", 0, 0, 0], ["V", "1b", 0, 0, 0.5], ["Ru", "2h", 0.5, 0.5, 0.2733]], "relaxed_in": "r²SCAN", "starting_structure": "a calculated one from the Alexandria database"}, "ground_state": {"method": "r²SCAN", "program": "dft", "energy_above_hull_meV_per_atom": 27, "magnetic_order": "none"}, "notes_on_the_results": {"notes": ["By Löwdin's projections, Ru's d orbitals hold 7.61 electrons, and dxy + dx²−y² − (dxz + dyz)/2 − dz² is −0.06, with z along the axis of Vzz. These counts move charge from anions to cations, so they compare only between sites with like neighbours, and to about 0.03 electron. A positive imbalance makes Vzz more positive, but uneven p orbitals, which aren't counted, often outweigh it."]}, "run_times": {"this_property": ["r²SCAN single point with electric field gradients (4 atoms, 17,496 k-points): 14 s on 16 vCPUs (AMD EPYC).", "r²SCAN single point with electric field gradients (4 atoms, 6,498 k-points): 21 s on 4 vCPUs (AMD EPYC).", "r²SCAN single point (4 atoms, 3,584 k-points): 18 s on 4 vCPUs (AMD EPYC).", "Together these used 6.3 vCPU-minutes."]}}